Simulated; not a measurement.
{"formula": "Bi3AlSb2O11", "space_group": "Pc", "property": "relaxed structure and formation energy", "method": {"name": "r²SCAN", "program": "dft", "known_error": "On oxides and halides in our tests, it missed measured formation enthalpies by 0.07 eV per atom and volumes by 1% on average. Its competing phases and elements may have used any of our builds. Put on one zero, their energies agreed within 0.13 meV per atom in nine of ten, but about one magnetic run in fifty ended in another state."}, "notes": ["The values with spin–orbit coupling rest on a further run, with no atom moved. All the others leave it out. In our tests on four compounds of Pb, formation energies lay 0.12 eV per atom below measured enthalpies on average without the coupling, and 0.03 below with it.", "The hull is built from a list of measured and predicted phases of these elements, in the same method. Most of those were relaxed by a learned potential and then loosely by DFT, which in a few left the potential's cell as it was.", "Without spin–orbit coupling, which lowers free atoms of Tl, Pb, Bi and Po, the cohesive energy is too high.", "A label such as Bi1 counts that element's sites, in the structure's order.", "Our list of phases has no other structure of this formula, so none was compared.", "The relaxed crystal is itself among the listed phases, one from the Materials Project.", "With spin–orbit coupling a gap in r²SCAN is usually too narrow, so it needn't be nearer the real one than the gap without."], "caution": "Some of these results are doubtful; see the notes after them.", "values": {"formation_energy_eV_per_atom": -1.749, "energy_above_hull_meV_per_atom": 5, "cohesive_energy_eV_per_atom": 4.5, "band_gap_eV": 3.46, "gap_is_direct": false, "least_direct_gap_eV": 3.54, "density_g_per_cm3": 8.41, "volume_Å3_per_atom": 12.47, "magnetic_order": "none", "formation_energy_with_spin_orbit_eV_per_atom": -1.658, "band_gap_with_spin_orbit_eV": 3.1, "least_direct_gap_with_spin_orbit_eV": 3.1, "dimensions_of_bonding": 3, "is_polar": true, "nearest_neighbours_Å": {"Al–O": 1.88, "Sb–O": 1.96, "Bi–O": 2.15}, "neighbours": {"Bi1 and Bi4": "8 O at 2.31 to 2.74 Å [BiO₈ cube]", "Bi2, Bi3 and Bi5": "7 O at 2.16 to 2.96 Å [more O from 3.04 Å]", "Bi6": "9 O at 2.15 to 3.10 Å [1 more O at 3.52 Å]", "Al1 and Al2": "6 O at 1.88 to 2.01 Å [AlO₆ octahedron, angles 83 to 104°]", "Sb1, Sb2, Sb3 and Sb4": "6 O at 1.96 to 2.02 Å [SbO₆ octahedron, angles 79 to 101°]", "O1 and O5": "1 Al at 1.88 to 1.97 Å, 1 Sb at 1.96 to 1.99 Å (Al–O–Sb 126 to 130°) and 2 Bi at 2.52 to 2.68 Å", "O2, O17, O19 and O20": "4 Bi at 2.15 to 2.53 Å", "O3, O4 and O6": "1 Al at 1.90 to 1.99 Å, 1 Sb at 1.96 to 1.99 Å (Al–O–Sb 130 to 131°) and 2 Bi (1 at 2.34 to 2.43 and 1 at 2.71 to 2.77 Å)", "O7 and O12": "2 Sb at 1.99 to 2.00 Å (98° apart) and 2 Bi at 2.85 to 2.96 Å", "O8, O18, O21 and O22": "1 Al at 1.92 to 2.01 Å, 1 Sb at 1.96 to 1.99 Å (Al–O–Sb 95 to 134°) and 1 Bi at 2.34 to 2.57 Å", "O9": "2 Al at 1.91 and 1.96 Å (128° apart) and 2 Bi at 2.31 and 2.50 Å", "O10, O13 and O14": "2 Sb at 1.96 to 2.02 Å (127 to 130° apart) and 1 Bi at 2.51 to 2.74 Å", "O11": "1 Al at 1.93 Å, 1 Sb at 2.01 Å (Al–O–Sb 99°) and 2 Bi at 2.37 and 3.03 Å", "O15 and O16": "2 Sb at 2.00 to 2.02 Å (130 to 131° apart) and 2 Bi at 2.59 to 2.75 Å"}, "shortest_distances_of_other_pairs_Å": {"Al–Sb": 2.89, "Sb–Sb": 3.01, "Bi–Al": 3.24, "Bi–Sb": 3.34, "Bi–Bi": 3.44, "Al–Al": 3.48}, "lowest_mixture_of_other_formulas": [{"formula": "BiSbO4", "space_group": "C2/c", "share_of_atoms": 0.618, "formation_energy_eV_per_atom": -1.516, "structure_is_from": "the Materials Project"}, {"formula": "Bi2Al4O9", "space_group": "Pbam", "share_of_atoms": 0.221, "formation_energy_eV_per_atom": -2.661, "structure_is_from": "the Materials Project"}, {"formula": "Bi3SbO7", "space_group": "P-1", "share_of_atoms": 0.162, "formation_energy_eV_per_atom": -1.423, "structure_is_from": "the Materials Project"}], "energy_above_that_mixture_meV_per_atom": 5}, "structure": {"cell": {"a": 9.433, "b": 9.49, "c": 13.389, "beta": 134.95}, "sites": [["Bi", "2a", 0, -0.0121, 0], ["Bi", "2a", 0.029, 0.3617, 0.1106], ["Bi", "2a", 0.2232, 0.0876, 0.3558], ["Bi", "2a", 0.4763, 0.486, 0.9782], ["Bi", "2a", 0.6971, 0.1396, 0.1065], ["Bi", "2a", 0.9997, 0.397, 0.3561], ["Al", "2a", 0.1549, 0.2556, 0.7386], ["Al", "2a", 0.3287, 0.2491, 0.07], ["Sb", "2a", 0.4868, 0.409, 0.7302], ["Sb", "2a", 0.4869, 0.0914, 0.7299], ["Sb", "2a", 0.6446, 0.2518, 0.3855], ["Sb", "2a", 0.8476, 0.2464, 0.7378], ["O", "2a", 0.0489, 0.2463, 0.9474], ["O", "2a", 0.2008, 0.348, 0.3356], ["O", "2a", 0.2722, 0.0981, 0.7267], ["O", "2a", 0.2848, 0.4082, 0.7385], ["O", "2a", 0.3237, 0.0414, 0.0714], ["O", "2a", 0.3369, 0.4588, 0.0711], ["O", "2a", 0.3506, 0.2505, 0.5922], ["O", "2a", 0.3475, 0.2574, 0.2227], ["O", "2a", 0.3626, 0.2587, 0.9457], ["O", "2a", 0.6277, 0.2493, 0.5246], ["O", "2a", 0.6171, 0.244, 0.2223], ["O", "2a", 0.6298, 0.2495, 0.8686], ["O", "2a", 0.6492, 0.0394, 0.3903], ["O", "2a", 0.6544, 0.4616, 0.3918], ["O", "2a", 0.6992, 0.407, 0.7284], ["O", "2a", 0.704, 0.0875, 0.7334], ["O", "2a", 0.7866, 0.3557, 0.1289], ["O", "2a", 0.9395, 0.2414, 0.5275], ["O", "2a", 0.9887, 0.1412, 0.1309], ["O", "2a", 0.984, 0.1525, 0.3352], ["O", "2a", 1.0029, 0.3877, 0.7416], ["O", "2a", 1.0153, 0.1124, 0.7441]], "relaxed_in": "r²SCAN", "before_relaxation": {"source": "a calculated one from the Materials Project", "space_group": "Pc", "cell": {"a": 9.485, "b": 9.562, "c": 13.465, "beta": 134.73}, "sites": [["Bi", "2a", 0, 0.0005, 0], ["Bi", "2a", 0.0026, 0.3833, 0.115], ["Bi", "2a", 0.2398, 0.1117, 0.3614], ["Bi", "2a", 0.4633, 0.4772, 0.982], ["Bi", "2a", 0.7143, 0.1242, 0.1108], ["Bi", "2a", 0.9784, 0.3801, 0.3651], ["Al", "2a", 0.1445, 0.2488, 0.7419], ["Al", "2a", 0.3266, 0.2478, 0.0781], ["Sb", "2a", 0.4783, 0.4099, 0.7351], ["Sb", "2a", 0.4806, 0.0904, 0.7359], ["Sb", "2a", 0.6427, 0.251, 0.3934], ["Sb", "2a", 0.8412, 0.2505, 0.7424], ["O", "2a", 0.0431, 0.2444, 0.9535], ["O", "2a", 0.1907, 0.3511, 0.3416], ["O", "2a", 0.2651, 0.092, 0.7327], ["O", "2a", 0.2738, 0.4075, 0.7423], ["O", "2a", 0.3195, 0.0414, 0.0761], ["O", "2a", 0.3248, 0.4571, 0.0761], ["O", "2a", 0.343, 0.2504, 0.5963], ["O", "2a", 0.3461, 0.2493, 0.2338], ["O", "2a", 0.3507, 0.2559, 0.9485], ["O", "2a", 0.6125, 0.249, 0.5274], ["O", "2a", 0.6186, 0.2502, 0.2321], ["O", "2a", 0.6207, 0.2498, 0.8739], ["O", "2a", 0.6503, 0.0357, 0.4024], ["O", "2a", 0.6495, 0.4646, 0.4025], ["O", "2a", 0.6956, 0.4124, 0.7366], ["O", "2a", 0.7, 0.087, 0.7403], ["O", "2a", 0.7793, 0.3527, 0.1338], ["O", "2a", 0.9376, 0.245, 0.5295], ["O", "2a", 0.9819, 0.1486, 0.1336], ["O", "2a", 0.9849, 0.1471, 0.341], ["O", "2a", 0.9932, 0.3893, 0.7393], ["O", "2a", 0.9943, 0.1114, 0.7394]]}}, "notes_on_the_results": {"notes": ["DFT reaches this structure both by itself and after a learned potential has taken the relaxation's first steps. No distortion of lower symmetry was looked for, except any that an order of spins or orbitals brings, so the crystal may be unstable against one.", "Through its 7 to 9 O, each Bi shares faces with 0 to 2 Bi, edges with 3 to 5 Bi, 0 to 2 Al and 0 to 4 Sb, and corners with 0 to 2 Bi, 0 to 4 Al and 0 to 5 Sb. Through its 6 O, Al1 shares edges with 3 Bi and 1 Sb, and corners with 4 Bi, 1 Al (Al–O–Al 128°) and 3 Sb. Through its 6 O, Al2 shares edges with 4 Bi and 1 Sb, and corners with 3 Bi, 1 Al (Al–O–Al 128°) and 3 Sb. Through their 6 O, Sb1 and Sb2 each share edges with 3 Bi and 1 Sb, and corners with 5 Bi, 2 Al and 2 Sb (Sb–O–Sb 127 to 131°). Through its 6 O, Sb3 shares edges with 3 Bi and 1 Al, and corners with 2 Bi, 1 Al and 3 Sb (Sb–O–Sb 127 to 130°). Through its 6 O, Sb4 shares edges with 3 Bi and 1 Al, and corners with 3 Bi, 1 Al and 3 Sb (Sb–O–Sb 130 to 131°).", "The formation energy is relative to rhombohedral Bi, fcc Al, rhombohedral Sb and O₂ molecules.", "No moments survive from a start with parallel spins.", "The band gap is indirect, from the zone-boundary point k = (0.5, 0.5, −1) to the zone-boundary point k = (0.5, 0, −1). The least direct gap lies at a point near k = (0.11, 0, 0.36). Here k is in the reciprocal axes of the conventional cell.", "Its band edges weren't searched for again with spin–orbit coupling, so its gap with that may be too wide.", "Without spin–orbit coupling, a wide gap in r²SCAN of an oxide of Bi is typically within about 10% of the measured edge of absorption."]}, "run_times": {"relaxation_and_ground_state": ["The learned potential PET-MAD, first guess at the structure, which DFT may not use (68 atoms): 23 s on 4 vCPUs (AMD EPYC).", "r²SCAN single point (68 atoms, 16 k-points, spin-polarised): 39 s on 16 vCPUs (Intel Xeon Platinum 8488C).", "r²SCAN single point, 3 runs (68 atoms): from 2.4 min (12 k-points) to 6.8 min (54 k-points) on 4 vCPUs, summing to 12 min.", "r²SCAN relaxation, 2 runs (68 atoms, 7 steps): 91 s (16 k-points) and 2.3 min (8 k-points) on 4 vCPUs (AMD EPYC).", "r²SCAN single point with band energies, 3 runs (68 atoms, 16 k-points): from 5 s (bands at 35 k-points) to 5 s (bands at 57 k-points) on one H100 GPU, summing to 15 s.", "r²SCAN+SOC single point with band energies (68 atoms, 12 k-points, bands at 13 k-points): 7 s on one H100 GPU.", "Together these used 75 vCPU-minutes and 22 s of an H100."]}}